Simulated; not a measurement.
{"formula": "KCoC4O4", "space_group": "C2/c", "property": "spin–orbit splittings at the band edges", "method": {"name": "r²SCAN with spin–orbit coupling", "program": "dft", "known_error": "In our tests on 11 semiconductors with no atom heavier than tellurium, r²SCAN's split-off energies were typically 5% under the measured ones (in Carrier and Wei, arXiv:cond-mat/0403409), while its gaps are usually too narrow, and its spin splittings have had only one test against measurement (Sakano et al., arXiv:1205.3005)."}, "notes": ["The bands, and so the gap, were made self-consistent with spin–orbit coupling, with no atom moved.", "The crystal has an inversion, which with time reversal keeps every level twofold, so no band's spins are split.", "Coordinates of k are in the reciprocal axes of the conventional cell.", "The remaining notes are on the crystal's structure and ground state.", "The gap in r²SCAN is typically 20 to 30% too narrow, by our tests."], "values": {"r²SCAN_gap_without_the_coupling_eV": 4.07, "r²SCAN_gap_with_the_coupling_eV": 4.07, "valence_top_at": "zone-boundary point k = (0.5, 0.5, 0)", "conduction_bottom_at": "near k = (1, 0.39, 0)", "valence_spin_splitting_meV": 0, "valence_spin_splitting_coefficient_α_eV_Å": 0, "conduction_spin_splitting_meV": 0, "conduction_spin_splitting_coefficient_α_eV_Å": 0}, "structure": {"cell": {"a": 21.494, "b": 5.747, "c": 14.009, "beta": 125.97}, "sites": [["K", "8f", 0.1762, 0.0626, 0.065], ["Co", "8f", 0.1213, 0.3062, 0.2546], ["C", "8f", 0.033, 0.1772, 0.1466], ["C", "8f", 0.1047, 0.4795, 0.3397], ["C", "8f", 0.149, 0.4943, 0.6933], ["C", "8f", 0.1847, 0.0837, 0.3398], ["O", "8f", 0.0262, 0.0944, 0.4223], ["O", "8f", 0.0938, 0.4002, 0.8946], ["O", "8f", 0.1681, 0.35, 0.6572], ["O", "8f", 0.2247, 0.0684, 0.8998]], "relaxed_in": "r²SCAN", "starting_structure": "a measured one from the Crystallography Open Database"}, "ground_state": {"method": "r²SCAN", "program": "dft", "energy_above_hull_meV_per_atom": 272, "magnetic_order": "none"}, "notes_on_the_results": {"notes": ["Without the coupling, neither edge is a threefold level that lies clear of the other bands, so no split-off energy is given."]}, "run_times": {"this_property": ["r²SCAN+SOC single point with band energies (40 atoms, 24 k-points, with a search for the band edges over many further k-points): 45 s on 16 vCPUs (AMD EPYC)."]}}